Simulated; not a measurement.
{"material": "Pd(111) on LaAlO₃(10−14) (rhombohedral perovskite structure)", "family": "metal films on oxides and halides", "design": {"metal": "Pd(111)", "substrate": "LaAlO3(10-14)"}, "interface": "Pd(111) on LaAlO₃(10−14) (rhombohedral perovskite structure)", "metal_structure": "fcc", "model": "A clean film on a clean face, at 0 K. It is strained to a common cell with at least six of its atoms to a layer, and never to a smaller one or a multiple of that, even where the two lattices match, so it usually meets the face at many different sites. The work of adhesion is the work to part them, or twice the metal's surface energy if that is less. The contact angle follows from it by the Young–Dupré equation.", "method": "r²SCAN+rVV10 with PAW at 450 eV, in the DFT code. The learned potential PET-MAD searched for the face's reconstruction and the film's placing, and DFT relaxed the lowest that it found, with the ceramic's lower half held and the film's outer layers rigid. There is no dipole correction. Each material's crystal and surface energy, and an insulator's band edges, were calculated once beforehand, and aren't among this design's timed runs.", "check_against_measurements": {"summary": "The work of adhesion was compared with published wetting, mostly read at second hand (Harding 1970, Ogino 1973, Li 1992, Gladkikh 2015, and others). Nearly all is of liquid drops, whose works were divided by 0.78, the median ratio of the liquids' measured tensions to the calculated surface energies. On 46 pairs, changes were 0.73 J/m² off, against 0.84 for predicting none, but changes of substrate alone were no better than predicting none, and Fe, Co and Ni on silica came out about 1 J/m² too low. So the least change is supported only for a change of metal. A single contact angle, fitted to all pairs, does better, at 0.60. Pairs that reacted in the laboratory were left out, though some are allowed here, such as Ti on MgO. The angle was not scored, and the height and the barrier are unchecked. Three pairs that were found later, on Y₂O₃ and BaTiO₃, were missed by 0.4 to 0.6 J/m², and leave those figures nearly as they are. Only 16 of the listed crystals were compared, so the rest are unchecked, as are films of Sb, Bi and compounds.", "properties": {"work of adhesion": {"bar": "missed, with an error in a change of 0.73 J/m² where at most 0.45 was allowed, and 73% of signs right where 80% were needed", "least_change_taken_as_resolved": "0.8 J/m²"}}, "failed": {"a work of adhesion's change between two substrates": "an error in a change of 0.68 J/m², against a bar of 0.45 and 0.60 for predicting no change"}}, "work_of_adhesion_J_per_m2": 1.36, "work_to_part_J_per_m2": 1.36, "work_to_part_before_sides_relax_J_per_m2": 1.51, "work_to_part_by_PET_MAD_J_per_m2": 0.99, "given_back_as_sides_relax_J_per_m2": {"film": 0.04, "ceramic": 0.11}, "contact_angle_degrees": 106, "metal_surface_energy_J_per_m2": 1.89, "ceramic_surface_energy_mean_of_both_faces_J_per_m2": 1.85, "first_layer_above_highest_ceramic_atom_angstrom": 1.9, "first_layer_to_nearest_ceramic_atom": {"Pd–O": {"least_angstrom": 2.06, "mean_angstrom": 2.63, "film_atoms": 12, "film_atoms_near_the_least": 4, "near_means_within_angstrom": 0.35}, "Pd–La": {"least_angstrom": 3.0, "mean_angstrom": 3.4, "film_atoms": 12, "film_atoms_near_the_least": 6, "near_means_within_angstrom": 0.35}, "Pd–Al": {"least_angstrom": 3.08, "mean_angstrom": 3.55, "film_atoms": 12, "film_atoms_near_the_least": 4, "near_means_within_angstrom": 0.35}}, "in_the_top_angstrom_of_a_cell_of_the_bare_face": "4 O and 2 La", "area_angstrom2": 81.0, "film_principal_strains": [0.058, -0.0273], "angle_as_laid_between_film_shortest_in_plane_bond_and_face_shortest_repeat_degrees": 0.0, "k_mesh": [5, 2, 1], "electron_barrier_with_HSE06_edges_eV": 2.17, "ceramic_HSE06_gap_on_its_mesh_eV": 5.29, "barrier_range_over_the_middle_atoms_eV": 0.25, "barrier_definition": "The bulk's HSE06 conduction edge, lined up on the electrostatic potential at the slab's middle atoms, less the slab's r²SCAN+rVV10 Fermi level. The range is the span of those atoms' line-ups. That span is between single sites of a thin, relaxed slab, and isn't the mean's error. In 173 test designs the innermost atoms alone moved the mean by at most about 0.25 eV.", "bulk_HSE06_and_r2SCAN_edges_seconds_on_16_CPUs": 36, "crystals": ["LaAlO₃ is indexed in R-3c, with a = 5.353 Å, c = 13.077 Å, as DFT relaxed it. It started from the Crystallography Open Database's entry 1521190, which PET-MAD relaxed first."], "structure_relaxed_by_PET_MAD": {"cell_angstrom": [[-3.093, 4.37, 0.0], [-12.348, -8.739, 0.0], [0.0, 0.0, 29.711]], "elements": ["O", "O", "O", "O", "La", "La", "Al", "Al", "Al", "Al", "La", "La", "O", "O", "O", "O", "O", "O", "O", "O", "O", "O", "O", "O", "La", "La", "La", "La", "Al", "Al", "Al", "Al", "O", "O", "O", "O", "O", "O", "O", "O", "O", "O", "O", "O", "La", "La", "La", "La", "Al", "Al", "Al", "Al", "O", "O", "O", "O", "O", "O", "O", "O", "O", "O", "O", "O", "La", "La", "Al", "Al", "La", "La", "Al", "Al", "O", "O", "O", "O", "O", "O", "O", "O", "Pd", "Pd", "Pd", "Pd", "Pd", "Pd", "Pd", "Pd", "Pd", "Pd", "Pd", "Pd", "Pd", "Pd", "Pd", "Pd", "Pd", "Pd", "Pd", "Pd", "Pd", "Pd", "Pd", "Pd", "Pd", "Pd", "Pd", "Pd", "Pd", "Pd", "Pd", "Pd", "Pd", "Pd", "Pd", "Pd", "Pd", "Pd", "Pd", "Pd", "Pd", "Pd", "Pd", "Pd", "Pd", "Pd", "Pd", "Pd"], "positions_angstrom": [[-5.192, 0.827, 5.5], [-11.366, -3.542, 5.5], [-7.125, -2.988, 5.5], [-13.299, -7.357, 5.5], [-6.18, -1.087, 6.442], [-12.354, -5.456, 6.442], [-6.291, -4.184, 6.59], [-12.465, -8.553, 6.59], [-6.043, 2.012, 6.59], [-12.217, -2.358, 6.59], [-3.085, 1.086, 6.442], [-9.259, -3.283, 6.442], [-7.694, 1.06, 6.476], [-13.868, -3.309, 6.476], [-1.564, -1.055, 6.476], [-7.738, -5.425, 6.476], [-3.945, -1.035, 7.612], [-10.119, -5.405, 7.612], [-2.294, 3.178, 7.612], [-8.467, -1.192, 7.612], [-5.43, 1.244, 8.087], [-11.604, -3.126, 8.087], [-6.812, -3.35, 8.087], [-12.986, -7.72, 8.087], [-1.53, -1.082, 9.212], [-7.704, -5.452, 9.212], [-7.708, 1.101, 9.212], [-13.882, -3.268, 9.212], [-4.616, 0.005, 9.183], [-10.79, -4.365, 9.183], [-7.71, -2.17, 9.183], [-13.883, -6.54, 9.183], [-3.015, 1.014, 9.175], [-9.189, -3.355, 9.175], [-6.226, -0.996, 9.175], [-12.399, -5.365, 9.175], [-2.43, 3.291, 10.459], [-8.604, -1.079, 10.459], [-3.884, -1.201, 10.459], [-10.058, -5.57, 10.459], [-5.257, 1.106, 10.608], [-11.431, -3.263, 10.608], [-6.884, -3.141, 10.608], [-13.058, -7.511, 10.608], [-6.142, -1.066, 11.844], [-12.344, -5.444, 11.841], [-3.066, 1.112, 11.844], [-9.238, -3.257, 11.831], [-6.135, -4.351, 11.888], [-12.314, -8.717, 11.886], [-6.167, 2.196, 11.888], [-12.345, -2.168, 11.887], [-7.632, 1.021, 11.856], [-13.808, -3.357, 11.856], [-1.58, -0.987, 11.894], [-7.754, -5.357, 11.901], [-3.961, -1.001, 13.014], [-10.174, -5.378, 13.001], [-2.259, 3.154, 13.009], [-8.398, -1.208, 13.0], [-6.763, -3.346, 13.46], [-12.959, -7.68, 13.444], [-5.428, 1.227, 13.446], [-11.624, -3.107, 13.46], [-1.515, -1.051, 14.578], [-7.69, -5.424, 14.623], [-4.529, -0.083, 14.478], [-10.724, -4.424, 14.434], [-7.668, 1.084, 14.701], [-13.864, -3.222, 14.691], [-7.749, -2.087, 14.436], [-13.94, -6.427, 14.478], [-3.027, 1.076, 14.498], [-9.199, -3.299, 14.419], [-6.155, -1.046, 14.562], [-12.37, -5.372, 14.56], [-14.834, -5.224, 15.545], [-8.607, -0.977, 15.591], [-3.657, -1.286, 15.562], [-9.896, -5.538, 15.597], [-12.553, -4.916, 17.528], [-14.14, -2.757, 17.604], [-15.404, -5.257, 17.516], [-16.84, -7.671, 17.436], [-16.955, -3.076, 17.397], [-18.39, -5.487, 17.5], [-19.621, -8.024, 17.608], [-20.906, -10.582, 17.489], [-21.216, -5.848, 17.541], [-22.448, -8.386, 17.459], [-11.287, -2.415, 17.508], [-12.83, -0.24, 17.472], [-11.332, -3.96, 19.753], [-12.87, -1.766, 19.786], [-14.157, -4.338, 19.787], [-15.44, -6.891, 19.727], [-15.736, -2.168, 19.756], [-16.991, -4.707, 19.673], [-18.283, -7.168, 19.764], [-19.621, -9.722, 19.786], [-19.865, -4.995, 19.765], [-21.173, -7.53, 19.776], [-22.454, -10.062, 19.754], [-24.017, -7.878, 19.647], [-10.053, -3.001, 21.964], [-11.599, -0.816, 21.964], [-12.884, -3.365, 21.964], [-14.169, -5.914, 21.964], [-14.43, -1.18, 21.964], [-15.715, -3.729, 21.964], [-17.0, -6.278, 21.964], [-18.285, -8.827, 21.964], [-18.546, -4.093, 21.964], [-19.831, -6.642, 21.964], [-21.116, -9.191, 21.964], [-22.662, -7.006, 21.964], [-12.797, -4.943, 24.21], [-14.343, -2.758, 24.21], [-15.628, -5.307, 24.21], [-16.913, -7.856, 24.21], [-17.174, -3.122, 24.21], [-18.459, -5.671, 24.21], [-19.744, -8.22, 24.21], [-21.029, -10.769, 24.21], [-21.29, -6.035, 24.21], [-22.575, -8.584, 24.21], [-11.512, -2.394, 24.21], [-13.058, -0.209, 24.21]]}, "structure_relaxed_by_DFT": {"cell_angstrom": [[-3.093, 4.37, 0.0], [-12.348, -8.739, 0.0], [0.0, 0.0, 29.711]], "elements": ["O", "O", "O", "O", "La", "La", "Al", "Al", "Al", "Al", "La", "La", "O", "O", "O", "O", "O", "O", "O", "O", "O", "O", "O", "O", "La", "La", "La", "La", "Al", "Al", "Al", "Al", "O", "O", "O", "O", "O", "O", "O", "O", "O", "O", "O", "O", "La", "La", "La", "La", "Al", "Al", "Al", "Al", "O", "O", "O", "O", "O", "O", "O", "O", "O", "O", "O", "O", "La", "La", "Al", "Al", "La", "La", "Al", "Al", "O", "O", "O", "O", "O", "O", "O", "O", "Pd", "Pd", "Pd", "Pd", "Pd", "Pd", "Pd", "Pd", "Pd", "Pd", "Pd", "Pd", "Pd", "Pd", "Pd", "Pd", "Pd", "Pd", "Pd", "Pd", "Pd", "Pd", "Pd", "Pd", "Pd", "Pd", "Pd", "Pd", "Pd", "Pd", "Pd", "Pd", "Pd", "Pd", "Pd", "Pd", "Pd", "Pd", "Pd", "Pd", "Pd", "Pd", "Pd", "Pd", "Pd", "Pd", "Pd", "Pd"], "positions_angstrom": [[-5.192, 0.827, 5.5], [-11.366, -3.542, 5.5], [-7.125, -2.988, 5.5], [-13.299, -7.357, 5.5], [-6.18, -1.087, 6.442], [-12.354, -5.456, 6.442], [-6.291, -4.184, 6.59], [-12.465, -8.553, 6.59], [-6.043, 2.012, 6.59], [-12.217, -2.358, 6.59], [-3.085, 1.086, 6.442], [-9.259, -3.283, 6.442], [-7.694, 1.06, 6.476], [-13.868, -3.309, 6.476], [-1.564, -1.055, 6.476], [-7.738, -5.425, 6.476], [-3.945, -1.035, 7.612], [-10.119, -5.405, 7.612], [-2.294, 3.178, 7.612], [-8.467, -1.192, 7.612], [-5.43, 1.244, 8.087], [-11.604, -3.126, 8.087], [-6.812, -3.35, 8.087], [-12.986, -7.72, 8.087], [-1.53, -1.082, 9.212], [-7.704, -5.452, 9.212], [-7.708, 1.101, 9.212], [-13.882, -3.268, 9.212], [-4.616, 0.005, 9.183], [-10.79, -4.365, 9.183], [-7.71, -2.17, 9.183], [-13.883, -6.54, 9.183], [-3.015, 1.014, 9.175], [-9.189, -3.355, 9.175], [-6.226, -0.996, 9.175], [-12.399, -5.365, 9.175], [-2.43, 3.291, 10.459], [-8.604, -1.079, 10.459], [-3.884, -1.201, 10.459], [-10.058, -5.57, 10.459], [-5.257, 1.106, 10.608], [-11.431, -3.263, 10.608], [-6.884, -3.141, 10.608], [-13.058, -7.511, 10.608], [-6.14, -1.07, 11.85], [-12.343, -5.445, 11.846], [-3.064, 1.111, 11.845], [-9.236, -3.257, 11.836], [-6.137, -4.352, 11.883], [-12.314, -8.717, 11.88], [-6.164, 2.198, 11.88], [-12.342, -2.164, 11.882], [-7.635, 1.026, 11.867], [-13.806, -3.352, 11.867], [-1.58, -0.986, 11.886], [-7.754, -5.356, 11.9], [-3.953, -0.998, 13.011], [-10.166, -5.371, 13.0], [-2.257, 3.157, 13.004], [-8.395, -1.203, 13.0], [-6.77, -3.346, 13.458], [-12.964, -7.679, 13.435], [-5.426, 1.226, 13.439], [-11.621, -3.104, 13.462], [-1.515, -1.054, 14.553], [-7.69, -5.424, 14.62], [-4.52, -0.09, 14.477], [-10.719, -4.426, 14.433], [-7.665, 1.085, 14.653], [-13.871, -3.219, 14.651], [-7.753, -2.08, 14.438], [-13.948, -6.419, 14.478], [-3.029, 1.079, 14.484], [-9.201, -3.292, 14.421], [-6.152, -1.049, 14.547], [-12.367, -5.371, 14.547], [-14.836, -5.213, 15.53], [-8.604, -0.958, 15.586], [-3.659, -1.295, 15.554], [-9.894, -5.549, 15.587], [-12.569, -4.859, 17.484], [-14.158, -2.702, 17.596], [-15.423, -5.227, 17.501], [-16.807, -7.694, 17.411], [-16.949, -3.031, 17.392], [-18.331, -5.488, 17.486], [-19.562, -8.065, 17.587], [-20.883, -10.631, 17.463], [-21.167, -5.895, 17.504], [-22.416, -8.412, 17.46], [-11.286, -2.386, 17.491], [-12.821, -0.2, 17.449], [-11.337, -3.964, 19.713], [-12.864, -1.758, 19.747], [-14.178, -4.324, 19.745], [-15.45, -6.875, 19.691], [-15.747, -2.139, 19.724], [-17.002, -4.691, 19.654], [-18.279, -7.17, 19.732], [-19.605, -9.754, 19.739], [-19.864, -5.0, 19.722], [-21.147, -7.552, 19.738], [-22.436, -10.076, 19.715], [-24.002, -7.89, 19.627], [-10.07, -3.019, 21.911], [-11.616, -0.834, 21.911], [-12.901, -3.383, 21.911], [-14.186, -5.932, 21.911], [-14.448, -1.198, 21.911], [-15.732, -3.747, 21.911], [-17.017, -6.296, 21.911], [-18.302, -8.845, 21.911], [-18.563, -4.111, 21.911], [-19.848, -6.66, 21.911], [-21.133, -9.209, 21.911], [-22.679, -7.024, 21.911], [-12.814, -4.961, 24.158], [-14.36, -2.776, 24.158], [-15.645, -5.325, 24.158], [-16.93, -7.874, 24.158], [-17.191, -3.14, 24.158], [-18.476, -5.689, 24.158], [-19.761, -8.238, 24.158], [-21.046, -10.787, 24.158], [-21.307, -6.053, 24.158], [-22.592, -8.602, 24.158], [-11.529, -2.412, 24.158], [-13.076, -0.227, 24.158]]}, "run_times": ["search of a film's placings with PET-MAD (128 atoms): 56 s on 16 vCPUs (Intel Xeon).", "r²SCAN+rVV10 relaxation of a slab, 5 runs (48 to 128 atoms): 66 to 605 s each on 16 vCPUs (AMD EPYC, Intel Xeon).", "r²SCAN+rVV10 levels of a slab (128 atoms): 133 s on 16 vCPUs (AMD EPYC)."]}